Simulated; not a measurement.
{"molecule": "SnMe2(NMe2)", "what": "The cross section and rate for the ionisation of (dimethylamido)dimethyltin by electrons, with its polarisability, in the gas", "formula": "C4H12NSn", "ligands": {"Me": "methyl", "NMe2": "dimethylamido"}, "about": "Each species is calculated as one molecule in vacuum, in its lowest form found. Molecules are chosen to fill series, and some have never been made.", "series": ["The ions of MMe2(NMe2), in the gas", "The ions of Sn(NMe2)X2, in the gas", "The ions of SnMe2X, in the gas", "The ions of SnMeₙ(NMe2), in the gas", "The ions of SnMe₃₋ₙ(NMe2)ₙ, in the gas"], "method": {"structure": "The lowest form found of the neutral, a doublet, from starts that the learned potential OrbMol-v2 proposed. It was relaxed in ωB97X-D3(BJ), in PySCF.", "cross_section": "The binary-encounter-Bethe (BEB) model of Kim and Rudd (Phys. Rev. A 50, 3954), a formula with no fitted constant, on the binding and kinetic energies of Hartree–Fock orbitals from PySCF 2.15.1. Those are in def2-TZVP. The level with the largest share (95%) of the orbital that ωB97X-D3(BJ)'s ion lacks is moved to ωB97M-V's vertical ionisation energy, as is any that lies above that, and the others keep Hartree–Fock's energies, which are often too deep. The rates depend strongly on those levels, so they're rougher than the peak. It's the total over all the ions that a collision gives, but leaves out excitation followed by autoionisation. Orbitals of like energies are listed together. Atoms beyond Ne have that basis uncontracted, and SBKJC core potentials, after Huo and Kim (Chem. Phys. Lett. 319, 576). Ionisation from those cores is left out.", "on_G₀W₀'s_levels": "The same sum, on ωB97X-D3(BJ)'s orbitals in that basis, with their binding energies from PySCF's G₀W₀ (density-fitted, by analytic continuation), and with no level moved. Each estimates a band of the photoelectron spectrum, without spin–orbit coupling, though beyond about 20 eV a real band often breaks up into satellites. Levels that DFT puts deeper than 40 eV only keep DFT's energies, and are marked so. A level's make-up is Löwdin's, in the free atoms' orbitals. Each spin has levels of its own, which only roughly stand for the ion's multiplets.", "dipole_and_polarisability": "ωB97M-V without its VV10 term, in PySCF, with all electrons in x2c-TZVPPall and diffuse functions. The polarisability is the electronic part alone, from the dipole in small static fields."}, "checks_against_measurements": ["On 13 measured peak cross sections of main-group molecules (etchants, CO2 and halides of Si, Ga, Ge and Sn), BEB on Hartree–Fock's levels is off by a mean of 1.54 Å² (20.6%), and it misses the limits that were set beforehand (20% in values, 50% in their differences, and 85% of those with the right sign). Its mean signed error is -9.8%, and its largest is 3.71 Å². Its differences between related molecules are 38% off, and 10 of the 11 that are clearly not zero have the right sign. On those 13, BEB on G₀W₀'s levels is off by 22.7%, and misses the limits too. On 7 more (alcohols, oxides of nitrogen and C2H2), which are too few to judge, the two are off by 12.5% and 20.6%, or 16.1% and 19.5% with a rough value for SiMe4.", "The rates, and the cross sections away from the peak, aren't checked.", "On 240 measured photoelectron bands up to 20 eV, of 50 small closed-shell molecules with no metal (matched in order), G₀W₀ is off by a mean of 0.24 eV (1.6%) and at most 1.0 eV, which passes the limit of 3% that was set beforehand. On 58 measured first bands of closed shells, many with heavy atoms, G₀W₀ is off by a mean of 0.15 eV (1.3%) and at most 0.5 eV, which passes the limit of 3% that was set beforehand. Radicals' aren't checked.", "On 16 measured polarisabilities (of hydrides, halides, three metallocenes and OsO4), ωB97M-V is off by a mean of 0.31 Å³ (3.6%), which passes the limit of 6% that was set beforehand, as do its trends. It had no case like this one, so this counts as unchecked."], "vertical_ionisation_energy_eV": {"ωB97M-V": 6.84, "PBE0-D3(BJ)": 6.69, "r²SCAN-D4": 6.64, "B2GP-PLYP-D3(BJ)": 6.62, "CCSD(T)": 6.63}, "Hartree–Fock_orbitals_[binding_eV,kinetic_eV,electrons]": [[7.8, 23.9, 1, "moved to the ionisation energy"], [8.8, 36.6, 1], [10.0, 34.2, 1], [10.3, 24.5, 1], [11.0, 25.7, 1], [11.3, 34.6, 1], [11.7, 35.8, 1], [13.6, 33.6, 2], [14.3, 23.3, 1], [14.4, 27.3, 2], [14.8, 25.7, 6], [15.1, 23.9, 2], [15.4, 20.8, 1], [16.0, 33.3, 2], [16.5, 26.0, 2], [17.5, 25.3, 2], [22.3, 37.7, 2], [24.9, 32.2, 3], [25.4, 30.9, 1], [25.5, 36.4, 2], [31.8, 46.0, 2], [305.5, 436.0, 8], [422.5, 601.9, 2]], "BEB_cross_section_Å²": {"8 eV": 0.232, "10 eV": 0.723, "12 eV": 1.56, "15 eV": 3.14, "20 eV": 7.2, "30 eV": 12.9, "50 eV": 17.3, "70 eV": 18.0, "100 eV": 17.3, "200 eV": 13.4, "500 eV": 7.71, "1000 eV": 4.63}, "its_peak": {"eV": 70, "Å²": 18.0}, "BEB_rate_coefficient_for_Maxwellian_electrons_m³_per_s": {"kT = 2 eV": {"value": 9.7e-16, "with_the_methods'_highest_and_lowest_ionisation_energies": [9.7e-16, 1.1e-15]}, "kT = 3 eV": {"value": 5.4e-15, "with_the_methods'_highest_and_lowest_ionisation_energies": [5.4e-15, 5.8e-15]}, "kT = 5 eV": {"value": 2.9e-14, "with_the_methods'_highest_and_lowest_ionisation_energies": [2.9e-14, 2.9e-14]}, "kT = 10 eV": {"value": 1.3e-13, "with_the_methods'_highest_and_lowest_ionisation_energies": [1.3e-13, 1.4e-13]}}, "on_G₀W₀'s_levels": {"G₀W₀_levels_[binding_eV,kinetic_eV,electrons,make-up]": [[7.0, 26.5, 1, "36% Sn 5p, 25% N 2p"], [8.0, 36.4, 1, "62% N 2p"], [8.9, 34.0, 1, "49% N 2p"], [9.9, 25.6, 1, "71% C 2p"], [10.3, 26.4, 1, "73% C 2p"], [10.7, 36.3, 1, "37% N 2p, 32% C 2p"], [10.9, 36.9, 1, "38% N 2p, 30% C 2p"], [12.9, 33.8, 2, "53% C 2p, 34% H 1s"], [13.6, 28.0, 2, "59% C 2p, 38% H 1s"], [13.8, 26.2, 6, "58% C 2p, 36% H 1s"], [14.0, 24.8, 2, "58% C 2p, 36% H 1s"], [14.2, 21.6, 2, "55% C 2p, 24% H 1s"], [14.9, 34.5, 2, "48% C 2p, 28% N 2p"], [15.2, 26.1, 2, "52% C 2p, 26% H 1s"], [16.1, 25.5, 2, "40% C 2p, 25% N 2p"], [19.9, 38.6, 2, "31% H 1s, 22% C 2s"], [21.9, 33.0, 3, "52% C 2s, 39% H 1s"], [22.2, 31.1, 1, "51% C 2s, 37% H 1s"], [22.7, 37.6, 2, "48% C 2s, 32% H 1s"], [27.1, 46.8, 2, "44% N 2s, 26% C 2s"], [279.5, 435.5, 8, "99% C 1s", "DFT's"], [391.6, 601.4, 2, "100% N 1s", "DFT's"]], "BEB_cross_section_Å²": {"8 eV": 0.165, "10 eV": 0.814, "12 eV": 1.87, "15 eV": 3.97, "20 eV": 8.65, "30 eV": 14.9, "50 eV": 19.5, "70 eV": 20.1, "100 eV": 19.2, "200 eV": 14.7, "500 eV": 8.42, "1000 eV": 5.05}, "its_peak": {"eV": 66, "Å²": 20.1}, "BEB_rate_coefficient_for_Maxwellian_electrons_m³_per_s": {"kT = 2 eV": 1.1e-15, "kT = 3 eV": 6.4e-15, "kT = 5 eV": 3.4e-14, "kT = 10 eV": 1.6e-13}, "agreement": "Its first level, at 7.05 eV, is 3% above ωB97M-V's vertical ionisation energy. Its peak is 12% above that on Hartree–Fock's levels, and its rate at kT = 3 eV is 18% above theirs."}, "in_ωB97M-V": {"dipole_moment_D": 0.04, "mean_polarisability_Å³": 17.0}, "atoms_in_ωB97X-D3(BJ)_Å": "Sn 0.000 0.000 0.000; C 1.575 -0.886 1.179; H 2.104 -0.103 1.742; H 1.128 -1.598 1.891; H 2.304 -1.417 0.550; C -1.324 1.087 1.312; H -0.753 1.836 1.881; H -1.786 0.378 2.017; H -2.116 1.605 0.752; C -2.475 -1.423 -1.042; N -1.121 -1.610 -0.562; C -0.484 -2.776 -1.139; H -2.927 -0.529 -0.586; H -3.105 -2.291 -0.767; H -2.534 -1.312 -2.144; H -1.040 -3.694 -0.867; H 0.542 -2.886 -0.754; H -0.432 -2.740 -2.246", "run_times": ["ωB97X-D3(BJ) relaxations of a neutral species, with its vibrations, and its single points in four functionals and with spin–orbit coupling, and its ions at that structure, its Hartree–Fock orbitals and its dipole in small fields, in PySCF (18 atoms): 835 s on 8 vCPUs (Intel Xeon).", "ωB97X-D3(BJ) single points of a neutral and its cation, with the neutral's Hartree–Fock orbitals and G0W0 levels, in PySCF (18 atoms): 135 s on 8 vCPUs (Intel Xeon)."]}